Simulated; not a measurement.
{"formula": "YAl7N8", "space_group": "Cm", "property": "point defect", "of": {"defect": "N vacancy", "site": ["N", "2a", 0.7011, 0, 0.0124]}, "method": {"name": "DD-RSH-CAM supercell at one k-point, with the atoms held where r²SCAN left them after a search in PBEsol, and corrected for its size", "program": "VASP 6.6.1, with our DFT code for the band gap and the permittivities, and pydefect 0.10.1 for the correction", "known_error": "Seven anion vacancies' levels were 0.2 eV from measured ones on average."}, "notes": ["The remaining notes are on the crystal's structure and ground state.", "The gap in r²SCAN is typically 20 to 30% too narrow, by our tests."], "caution": "Some of these results are doubtful; see the notes after them.", "values": {"host_band_gap_eV": 5.22, "stable_charges": [3, 2, 1, 0, -1], "further_charges_may_be_stable": true, "transition_levels": [{"charges": "+3/+2", "above_valence_band_eV": 1.83, "below_conduction_band_eV": 3.4}, {"charges": "+2/+1", "above_valence_band_eV": 1.98, "below_conduction_band_eV": 3.24}, {"charges": "+1/0", "above_valence_band_eV": 4.56, "below_conduction_band_eV": 0.67}, {"charges": "0/-1", "above_valence_band_eV": 4.68, "below_conduction_band_eV": 0.55}]}, "structure": {"cell": {"a": 10.182, "b": 6.377, "c": 7.505, "beta": 132.21}, "sites": [["Y", "2a", 0, 0, 0], ["Al", "2a", 0.0957, 0, 0.6747], ["Al", "2a", 0.5066, 0, 0.017], ["Al", "2a", 0.5782, 0, 0.6701], ["Al", "4b", 0.2526, 0.2555, 0.5069], ["Al", "4b", 0.3453, 0.2474, 0.1841], ["N", "2a", 0.219, 0, 0.0078], ["N", "2a", 0.285, 0, 0.6752], ["N", "2a", 0.7011, 0, 0.0124], ["N", "2a", 0.7467, 0, 0.6391], ["N", "4b", 0.0348, 0.2706, 0.1953], ["N", "4b", 0.4445, 0.2547, 0.5126]], "relaxed_in": "r²SCAN", "starting_structure": "an ordered model of a disordered alloy, made by putting other elements into a structure from the Materials Project or the Crystallography Open Database and relaxing it with the learned potential PET-OMat"}, "ground_state": {"method": "r²SCAN", "program": "our DFT code", "energy_above_hull_meV_per_atom": 152, "magnetic_order": "none"}, "notes_on_the_results": {"notes": ["Charges from +3 to −3 were calculated, in a supercell of 64 atoms whose images lie 9.8 Å apart. There, at one mean-value k-point, away from Γ, VASP relaxed 22 defect structures with PBEsol, and then, with r²SCAN, the best at each charge that the defect held. A relaxation stops, often at its first step in the second functional, once it is predicted to gain under 4 meV more in the first or 8 meV in the second, and that gain is counted. One that runs out of steps may have up to 50 meV left. The size correction (after Kumagai and Oba) uses a static permittivity of 8.8 to 10.2 by axis. Of three sites it is on the one that is lowest at a charge of +3, by 0.23 and 1.24 eV in PBEsol. Its other charges were started only there, and on another site its levels may differ. Of the six sites that N has, only three were calculated.", "VASP then ran DD-RSH-CAM on seven of the defect's structures and on the perfect cell, with the atoms held. Those are the states that were stable in r²SCAN or might become so, and the hybrid hasn't tested any other charge. The valence-band top is the perfect cell's highest level, moved by r²SCAN's step from its k-point to the true top, and the gap of 5.2 eV is DD-RSH-CAM's by our DFT code. DD-RSH-CAM's share of exact exchange falls from 100% at short range to 22% at long range, which is the inverse of the crystal's electronic permittivity, and is half way between at 0.3 Å.", "As the Fermi level rises through the gap, the defect's charge seems to go from +3 to +2, then +1, then 0, then −1. (+3/+2) lies 1.83 eV above the valence-band top and 3.40 eV below the conduction-band bottom. (+2/+1) lies 1.98 eV above the valence-band top and 3.24 eV below the conduction-band bottom. (+1/0) lies 4.56 eV above the valence-band top and 0.67 eV below the conduction-band bottom. (0/−1) lies 4.68 eV above the valence-band top and 0.55 eV below the conduction-band bottom.", "Counting from the valence-band top, the study from r²SCAN's energies, in HSE06's gap of 4.5 eV, has (+3/+2) at 1.24 eV; (+2/+1) at 1.49 eV; (+1/0) at 4.00 eV; (0/−1) at 4.23 eV. That puts (+3/+2) 3.29 eV, (+2/+1) 3.03 eV, (+1/0) 0.53 eV and (0/−1) 0.30 eV below HSE06's conduction-band bottom.", "At a charge of +3, its 4 nearest Al (at first 1.96 to 2.00 Å away) move by 0.5 to 0.8 Å outwards. At a charge of +2, with one unpaired electron and 62% of the atoms' spin on five N and three Al, its 4 nearest Al (at first 1.96 to 2.00 Å away) move by 0.3 to 0.8 Å outwards. At a charge of +1, its 4 nearest Al (at first 1.96 to 2.00 Å away) move by 0.1 to 0.8 Å outwards. At a charge of 0, with one unpaired electron, its 4 nearest Al (at first 1.96 to 2.00 Å away) move by up to 0.7 Å outwards. At a charge of −1, its 4 nearest Al (at first 1.96 to 2.00 Å away) move by under 0.05 Å on average.", "The study in r²SCAN has these doubts, which the hybrid hasn't tested. A separate search, for the crystal's doping limits or its neutral vacancies, which our DFT code relaxed from a learned potential's guesses, found this defect lower, with a formation energy at the valence-band top of −2.78 eV at a charge of +2, −1.55 eV at +1, 1.60 eV at 0, 5.51 eV at −1, 10.00 eV at −2 and 15.16 eV at −3, though perhaps on another site. So a stable charge or a level may be missing or wrong here.", "The charges +2 and 0 are stable by 0.07 eV at most, which is within this method's error, so they may not all be stable."]}, "run_times": {"this_property": ["Our DFT code, r²SCAN DFPT permittivity and Born charges with their ground state (16 atoms, 45 k-points, 45-point k-mesh for the density and further k-points of its own for the field's response): 12 s on 16 vCPUs (AMD EPYC).", "Our DFT code, RPA@r²SCAN dielectric matrix at one q-point with its ground state (16 atoms, 3 k-points, 753 empty bands, 150 eV screening cutoff): 13 s on 16 vCPUs (AMD EPYC).", "Our DFT code, DD-RSH-CAM single point (16 atoms, 3×3×3 k-mesh): 17 s on 16 vCPUs (AMD EPYC).", "Our DFT code, DD-RSH-CAM's screened stand-in single point with band energies (16 atoms, 3×3×3 k-mesh, bands at 1 k-point): 25 s on 16 vCPUs (AMD EPYC).", "Our DFT code, r²SCAN single point (16 atoms, 45 k-points): 6 s on 4 vCPUs (AMD EPYC).", "Our DFT code, HSE06 single point with band energies (16 atoms, 3×3×3 k-mesh, bands at 1 k-point): 25 s on 16 vCPUs (AMD EPYC).", "Our DFT code, r²SCAN single point with band energies (16 atoms, 108 k-points, bands at 4 k-points): 12 s on 4 vCPUs (AMD EPYC).", "Our DFT code, r²SCAN DFPT Γ-point phonons, permittivity and Born charges with their ground state (16 atoms, 45 k-points, 45-point k-mesh for the density and further k-points of its own for the field's response): 26 s on 16 vCPUs (AMD EPYC).", "pydefect, finite-size charge corrections, 31 runs: 2 to 3 s each on 4 vCPUs (AMD EPYC), summing to 63 s.", "Its runs, timed or not, include those on the perfect crystal, and the semilocal search for the defect's structures."]}}